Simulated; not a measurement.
{"material": "V5Si3", "space_group": "I4/mcm (140)", "method": "Plane-wave PAW DFT in our DFT code, on a perfect, fully ordered crystal, which may really be disordered, or stable only at another pressure or temperature. The main method, r²SCAN, relaxed it at 0 K within its space group, and searched its primitive cell for a lower electronic or magnetic state. Its Fermi surface is in r²SCAN, PBEsol, LAK (the meta-GGA of Lebeda, Aschebrock and Kümmel) and HSE06, all from that structure and any moments, with no further search. Spin–orbit coupling is left out unless it's named. The interpolated bands were cut into sheets at a row of energies, for a thermal mean at 295 K, and Chambers's formula was summed over the electrons' semiclassical orbits on them, without magnetic breakdown. Except in any section on phonons, the scattering isn't calculated. Every state is assumed to have either the same mean free path λ or the same relaxation time, whose size then cancels from the weak-field Hall coefficient. In r²SCAN, PBEsol, LAK and HSE06 the sheets are the program's coarser ones, since the run with the usual ones failed. The Hall tensors for assumed scattering in r²SCAN, PBEsol, LAK and HSE06, at 295 K, and any bands' parts of them, come instead from further runs, in which our own code summed the weak-field limit of Chambers's formula over the sheets' triangles, with no orbits. Those sheets were cut at the usual accuracy. In LAK that sum took a denser row of energies, since its terms change sharply with energy.", "definitions": "The Hall tensor R is that of E = (R B) × J, and is negative for electrons. Its mean is a third of its trace. The Hall density is 1/|eR|, from that mean, and counts the carriers only for a single round pocket. ρλ is the resistivity times an equal path, and its mean is that of the mean conductivity. The Hall mobility is the size of the mean R over the mean resistivity, so in an anisotropic metal it mixes directions. It's left out where the anisotropy is extreme, or puts it above the mobility for every choice of axes. The ballistic conductance is per area of the named plane. x lies along a, y in the plane of a and b, and z at right angles to both.", "tests": "Our tests, as shares of a Hall tensor's largest component (or of 0.5e-10 m³/C, if that is more), for assumed scattering: in the main method, finer meshes and sheets moved about 4,000 metals' tensors at 0 K by a median 0.3%, about one in 100 by over 10%, and the worst by 56%. Our own sum over the triangles stands in for the orbits where the usual sheets failed, where ρλ differs over tenfold between directions, or where the tensors at 0 and 295 K lie very far apart. In PBEsol, VASP with BoltzTraP2 repeated 131 cells of up to 8 atoms within a median 2.5% for equal paths and 5% for equal times, though a tenth were over about 20% off, and the worst 73%. The finer settings moved the mean transverse magnetoresistance at 100 T nm by a median 0.3% of itself and up to 20%, where it's over 0.001%. HSE06's k-mesh is twice as coarse as the others', and neither it nor the phonons' meshes were tested.", "lab_check": "Our Hall coefficients missed their lab check, which was fixed beforehand for equal paths. In 15 nonmagnetic compounds at room temperature, two of them silicides and none an aluminide, the main method's differed from the measured ones by a median 59%, with one sign wrong, and 5 of 14 elements' signs were wrong too. For equal times the compounds' differed by 57%, with no sign wrong. With the phonons' own scattering they differed by 39%, with no sign wrong, in the 14 that gave a value. Most of the measurements are of films or were read off figures, and three doubtful ones were left out. Other studies of three of our worst misses, which we looked for only afterwards, differ from those used by up to tenfold and lie nearer to ours, so these figures may overstate our errors up to twofold.", "series": ["The Si–V system: Hall coefficients", "Crystals in I4/mcm with 2+4 Si and 2+8 X in the primitive cell: Hall coefficients"], "doubts": ["Some of these results are doubtful; see the notes after them."], "with_the_phonons'_scattering": "Its phonons weren't calculated, so its stability is unchecked too.", "Hall_coefficient_at_295_K_for_assumed_scattering_1e-10_m3_C": {"r²SCAN": {"equal_mean_free_paths": {"field along a": 0.887, "field along c": 3.98, "mean": 1.92}, "equal_relaxation_times": {"field along a": 0.559, "field along c": -2.22, "mean": -0.369}}, "PBEsol": {"equal_mean_free_paths": {"field along a": -0.796, "field along c": 3.42, "mean": 0.609}, "equal_relaxation_times": {"field along a": -0.878, "field along c": -2.63, "mean": -1.46}}, "LAK": {"equal_mean_free_paths": {"field along a": 2.06, "field along c": 1.64, "mean": 1.92}, "equal_relaxation_times": {"field along a": 0.943, "field along c": -2.31, "mean": -0.141}}, "HSE06": {"equal_mean_free_paths": {"field along a": 2.42, "field along c": 10.2, "mean": 5.01}, "equal_relaxation_times": {"field along a": -0.838, "field along c": 3.41, "mean": 0.579}}}, "its_mean_for_equal_paths": {"sign": "All 4 methods with a value have it positive, though they share that assumption.", "range_across_methods_1e-10_m3_C": 4.4, "as_percent_of_their_mean_size": 190.0, "equal_times_give_the_opposite_sign_in": ["r²SCAN", "PBEsol", "LAK"]}, "from_that_mean": {"HSE06": {"sign": "as of holes", "Hall_density_1e22_per_cm3": 1.25, "Hall_density_per_atom": 0.16, "Hall_mobility_for_each_nm_of_path_cm2_V_s": 1.51}}, "by_band_in_r²SCAN_for_equal_paths": {"about": "The bands near the Fermi level, upwards in energy, but for those with next to no part. Two that a screw axis sticks together on a face of the zone count as one.", "bands": [{"percent_of_the_conductivity": 0.5, "part_of_the_mean_Hall_coefficient_1e-10_m3_C": 0.282}, {"percent_of_the_conductivity": 5.2, "part_of_the_mean_Hall_coefficient_1e-10_m3_C": 2.56}, {"percent_of_the_conductivity": 47.1, "part_of_the_mean_Hall_coefficient_1e-10_m3_C": 11.4}, {"percent_of_the_conductivity": 44.8, "part_of_the_mean_Hall_coefficient_1e-10_m3_C": -10.5}, {"percent_of_the_conductivity": 2.4, "part_of_the_mean_Hall_coefficient_1e-10_m3_C": -1.75}]}, "magnetoresistance": {"about": "The rise of the resistivity in a field, in % and to no finer than 0.001, for equal paths. It depends only on the field times the path. A mean is over fields and currents along x, y and z. These values have no lab check.", "transverse_mean": {"r²SCAN": {"100 T nm": 4.8, "1000 T nm": 87.0}, "PBEsol": {"100 T nm": 4.6, "1000 T nm": 83.0}, "LAK": {"100 T nm": 4.9, "1000 T nm": 92.0}, "HSE06": {"100 T nm": 6.3, "1000 T nm": 110.0}}, "longitudinal_mean": {"r²SCAN": {"100 T nm": 2.0, "1000 T nm": 28.0}, "PBEsol": {"100 T nm": 1.9, "1000 T nm": 25.0}, "LAK": {"100 T nm": 2.1, "1000 T nm": 29.0}, "HSE06": {"100 T nm": 2.6, "1000 T nm": 33.0}}, "in_r²SCAN_at_100_T_nm": {"field along x": {"current along x": 2.2, "current along y": 3.6, "current along z": 4.3}, "field along y": {"current along x": 3.6, "current along y": 2.2, "current along z": 4.3}, "field along z": {"current along x": 6.6, "current along y": 6.6, "current along z": 1.7}}}, "Fermi_surface": {"r²SCAN": {"rho_lambda_1e-16_ohm_m2": {"along a": 26.3, "along c": 26.6, "mean": 26.4}, "mean_speed_1e5_m_s": 2.18, "ballistic_conductance_1e15_S_m2": {"(001)": 0.269, "(100)": 0.273, "(110)": 0.286, "(101)": 0.282, "(111)": 0.286}}, "PBEsol": {"rho_lambda_1e-16_ohm_m2": {"along a": 23.3, "along c": 26.5, "mean": 24.3}, "mean_speed_1e5_m_s": 1.99, "ballistic_conductance_1e15_S_m2": {"(001)": 0.277, "(100)": 0.304, "(110)": 0.317, "(101)": 0.297, "(111)": 0.304}}, "LAK": {"rho_lambda_1e-16_ohm_m2": {"along a": 28.6, "along c": 25.3, "mean": 27.4}, "mean_speed_1e5_m_s": 2.32, "ballistic_conductance_1e15_S_m2": {"(001)": 0.275, "(100)": 0.255, "(110)": 0.267, "(101)": 0.281, "(111)": 0.283}}, "HSE06": {"rho_lambda_1e-16_ohm_m2": {"along a": 35.5, "along c": 29.3, "mean": 33.1}, "mean_speed_1e5_m_s": 3.0, "ballistic_conductance_1e15_S_m2": {"(001)": 0.235, "(100)": 0.208, "(110)": 0.217, "(101)": 0.237, "(111)": 0.238}}}, "at_0_K": {"Hall_coefficient_1e-10_m3_C": {"r²SCAN": {"equal_mean_free_paths": {"field along a": 6.28, "field along c": 70.8, "mean": 27.8}, "equal_relaxation_times": {"field along a": 6.76, "field along c": 42.4, "mean": 18.6}}}, "largest_change_of_a_component_with_finer_meshes_and_sheets_in_r²SCAN": {"equal_mean_free_paths": {"1e-10_m3_C": 0.085, "percent_of_the_largest_component": 0.1}, "equal_relaxation_times": {"1e-10_m3_C": 0.056, "percent_of_the_largest_component": 0.1}}}, "copper_calculated_likewise": {"Hall_coefficient_at_295_K_1e-10_m3_C": {"with_the_phonons'_scattering": {"r²SCAN": -0.399, "PBEsol": -0.389, "RPBE": -0.477}, "equal_mean_free_paths": {"r²SCAN": -0.357, "PBEsol": -0.358, "LAK": -0.35, "HSE06": -0.375}, "equal_relaxation_times": {"r²SCAN": -0.452, "PBEsol": -0.453, "LAK": -0.444, "HSE06": -0.472}}, "transverse_magnetoresistance_at_100_T_nm_percent": {"r²SCAN": 0.027, "PBEsol": 0.027, "LAK": 0.027, "HSE06": 0.028}}, "structure_in_r²SCAN": {"conventional_cell": {"lengths_A": [9.3508, 9.3508, 4.6948], "angles_deg": [90.0, 90.0, 90.0]}, "primitive_vectors_A": [[-4.6754, 4.6754, 2.3474], [4.6754, -4.6754, 2.3474], [4.6754, 4.6754, -2.3474]], "fractional_sites": [["V", 0.75, 0.25, 0.5], ["V", 0.25, 0.75, 0.5], ["V", 0.2245, 0.0745, 0.2989], ["V", 0.7755, 0.9255, 0.7011], ["V", 0.0745, 0.7755, 0.85], ["V", 0.9255, 0.2245, 0.15], ["V", 0.7245, 0.4255, 0.15], ["V", 0.2755, 0.5745, 0.85], ["V", 0.5745, 0.7245, 0.2989], ["V", 0.4255, 0.2755, 0.7011], ["Si", 0.25, 0.25, 0.0], ["Si", 0.75, 0.75, 0.0], ["Si", 0.6659, 0.1659, 0.8318], ["Si", 0.3341, 0.8341, 0.1682], ["Si", 0.1659, 0.3341, 0.5], ["Si", 0.8341, 0.6659, 0.5]]}, "notes_on_the_results": {"doubts": ["In HSE06 the program warned of a possible lower state, with a gap or unpaired spins, though true metals can get that warning too. None was searched for.", "The mean Hall coefficient's sign depends on the scattering: r²SCAN's for equal paths is the opposite of that for equal times, and so may be wrong.", "In r²SCAN its bands' parts of the mean Hall coefficient for equal paths nearly cancel, so unequal scattering could change even its sign.", "In r²SCAN, PBEsol and HSE06 the Hall tensor's terms change sharply with energy, which our row of energies may not resolve, so at 295 K it may be 10% off or more."]}, "run_times": ["relaxation of the crystal in our DFT code, with no result as it ran out of memory: 518 s on 32 vCPUs (AMD EPYC).", "r²SCAN relaxation of the crystal, with a search for lower electronic states, in our DFT code (16 atoms): 110 s on one H100.", "r²SCAN Fermi sheets at 295 K, with their orbits in a magnetic field, in our DFT code, in which at least one calculation stopped for want of memory: 204 s on 16 vCPUs (Intel Xeon).", "r²SCAN Fermi sheets at 295 K, with their orbits in a magnetic field, in our DFT code (16 atoms): 255 s on 16 vCPUs (AMD EPYC 9755).", "r²SCAN Fermi sheets at 0 K, with their orbits in a magnetic field, in our DFT code, 2 runs (16 atoms): 83 to 133 s each on 16 vCPUs (AMD EPYC, Intel Xeon).", "PBEsol Fermi sheets at 295 K, with their orbits in a magnetic field, in our DFT code, in which at least one calculation stopped for want of memory: 263 s on 16 vCPUs (AMD EPYC 9755).", "PBEsol Fermi sheets at 295 K, with their orbits in a magnetic field, in our DFT code (16 atoms): 186 s on 16 vCPUs (Intel Xeon).", "LAK Fermi sheets at 295 K, with their orbits in a magnetic field, in our DFT code, in which at least one calculation stopped for want of memory: 159 s on 16 vCPUs (AMD EPYC).", "LAK Fermi sheets at 295 K, with their orbits in a magnetic field, in our DFT code (16 atoms): 81 s on 16 vCPUs (AMD EPYC).", "HSE06 Fermi sheets at 295 K, with their orbits in a magnetic field, in our DFT code, in which at least one calculation stopped for want of memory: 865 s on 16 vCPUs (Intel Xeon).", "HSE06 Fermi sheets at 295 K, with their orbits in a magnetic field, in our DFT code (16 atoms): 108 s on 16 vCPUs (AMD EPYC).", "r²SCAN Fermi sheets at 295 K, for the sum over their triangles, in our DFT code (16 atoms): 1,030 s on 16 vCPUs (Intel Xeon).", "PBEsol Fermi sheets at 295 K, for the sum over their triangles, in our DFT code (16 atoms): 1,306 s on 16 vCPUs (Intel Xeon).", "LAK Fermi sheets at 295 K, for the sum over their triangles, in our DFT code, 2 runs (16 atoms): 673 to 1,461 s each on 16 vCPUs (AMD EPYC, Intel Xeon).", "HSE06 Fermi sheets at 295 K, for the sum over their triangles, in our DFT code (16 atoms): 1,275 s on 16 vCPUs (AMD EPYC)."]}